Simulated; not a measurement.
{"formula": "CuPO4", "space_group": "Cc", "property": "Bader charges", "method": {"name": "r²SCAN+rVV10, with Bader's analysis of the density", "program": "our DFT code", "known_error": "In our tests on over 100 crystals, our DFT code's and VASP's mean charges of an element differed by 0.01 e in the median, and by about 0.3 e at most, in perchlorates, where our DFT code's match a calculation with all the electrons."}, "notes": ["Sites are numbered by element in the order of the structure's list, and are given only where an element's atoms differ by 0.05 e or more.", "A Bader charge is not an oxidation state: in a salt it's usually smaller, and in an alloy it also counts how the atoms share the space.", "Our own script averages the atoms' charges, and gives any maximum of the density on a bond between two like atoms of a non-metal or metalloid to those atoms.", "The remaining notes are on the crystal's structure and ground state.", "In our tests on oxides and fluorides of Cu or Ag that is beyond divalent, the gap in r²SCAN+rVV10 was typically 45 to 65% narrower than HSE06's, which may itself be too wide."], "caution": "The crystal's structure or ground state is in some doubt; see the notes after the results.", "structure": {"cell": {"a": 5.18, "b": 9.601, "c": 5.778, "beta": 107.84}, "sites": [["Cu", "4a", 0, 0.1374, 0], ["P", "4a", 0.0962, 0.3699, 0.6467], ["O", "4a", 0.137, 0.2846, 0.8767], ["O", "4a", 0.1623, 0.2862, 0.4383], ["O", "4a", 0.3321, 0.0484, 0.0709], ["O", "4a", 0.3451, 0.4715, 0.6908]], "relaxed_in": "r²SCAN+rVV10", "starting_structure": "a calculated one from the Alexandria database"}, "values": {"mean_charges_e": {"Cu": 1.42, "P": 3.85, "O": -1.32}, "charges_of_unlike_sites_e": {"O1": -1.39, "O2": -1.25, "O3": -1.36, "O4": -1.27}, "mean_basin_volumes_Å3": {"Cu": 8.9, "P": 2.8, "O": 14.2}}, "ground_state": {"method": "r²SCAN+rVV10", "program": "our DFT code", "energy_above_hull_meV_per_atom": 120, "magnetic_order": "none"}, "notes_on_the_results": {"notes": ["The remaining notes are on the crystal's structure and ground state.", "The crystal's strongest bonds, judged by their lengths, formed layers before its relaxation, and now form a three-dimensional network.", "Another structure of this formula, one built by analogy with a form of AuPO₄, in space group C2/c, lies 38 meV per atom below the crystal."]}, "run_times": {"this_property": ["Our DFT code, r²SCAN+rVV10 single point with Bader charges (12 atoms, 294 k-points): 17 s on 16 vCPUs (Intel Xeon)."]}}